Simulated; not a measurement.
{"formula": "Sc2Al", "space_group": "P6_3/mmc", "property": "relaxed structure and ground state", "method": {"name": "LDA", "program": "dft", "in_general": "The crystal is relaxed with density functional theory in a plane-wave PAW code, using LDA, the local density approximation, with spin. DFT starts from a learned potential's guess (PET-MAD or PET-OMat) where that lies near the starting structure, and from the starting structure too where the guess goes far. A few collinear magnetic orders are tried wherever a moment survives, and the relaxation keeps the starting symmetry unless such an order lowers it. All this is at 0 K, for perfectly ordered crystals, without zero-point energy, spin–orbit coupling, a Hubbard U or long-range dispersion forces.", "caveats": ["Its PAW files were made for PBE, and in tests two programs' LDA formation energies typically differed by 0.01 eV per atom, and by 0.02 in oxides."]}, "values": {"volume_Å3_per_atom": 19.92, "density_g_per_cm3": 3.25, "formation_energy_eV_per_atom": -0.363, "band_gap_eV": 0.0, "magnetic_order": "none"}, "structure": {"cell": {"a": 4.795, "c": 6.004}, "sites": [["Sc", "2a", 0, 0, 0], ["Sc", "2c", "1/3", "2/3", 0.25], ["Al", "2d", "1/3", "2/3", 0.75]], "relaxed_in": "LDA", "starting_structure": "a calculated one from the Materials Project", "before_relaxation": {"space_group": "P6_3/mmc", "cell": {"a": 4.893, "c": 6.161}, "sites": [["Sc", "2a", 0, 0, 0], ["Sc", "2c", "1/3", "2/3", 0.25], ["Al", "2d", "1/3", "2/3", 0.75]]}}, "notes_on_the_results": {"notes": ["Relaxed Sc₂Al: space group P6_3/mmc, 6 atoms in the primitive cell, 19.92 Å³ per atom, 3.25 g/cm³", "Neighbours: Sc1 has 8 Sc (2 at 3.00 and 6 at 3.15 Å) and 6 Al at 3.15 Å. Sc2 has 5 Al (3 at 2.77 and 2 at 3.00 Å) and 6 Sc at 3.15 Å. Al has 11 Sc (3 at 2.77, 2 at 3.00 and 6 at 3.15 Å).", "Formation energy: −0.363 eV per atom, from hcp Sc (space group P6_3/mmc) and fcc Al (space group Fm-3m).", "Magnetism: no moments. No lower state came from starting with parallel or opposed spins.", "Band gap (LDA): none, so it is a metal. The density of states at the Fermi level, averaged over about 0.1 eV, is 1.40 per eV per atom."]}, "run_times": {"this_calculation": ["LDA single point, 16 runs: from 4 s (6 atoms, 384 k-points, light settings) to 43 s (12 atoms, 192 k-points, spin-polarised, light settings) on 4 vCPUs (AMD EPYC), summing to 3.7 min.", "LDA relaxation (6 atoms, 384 k-points, 5 steps): 9 s on 4 vCPUs (AMD EPYC).", "LDA single point with band energies (6 atoms, 448 k-points, bands at 162 k-points): 14 s on 4 vCPUs (AMD EPYC).", "Together these used 16 vCPU-minutes."]}}